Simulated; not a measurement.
{"formula": "Li2GaAlTe4", "space_group": "I-4", "property": "Bader charges", "method": {"name": "r²SCAN+rVV10, with Bader's analysis of the density", "program": "our DFT code", "known_error": "In our tests on over 100 crystals, our DFT code's and VASP's mean charges of an element differed by 0.01 e in the median, and by about 0.3 e at most, in perchlorates, where our DFT code's match a calculation with all the electrons."}, "notes": ["A Bader charge is not an oxidation state: in a salt it's usually smaller, and in an alloy it also counts how the atoms share the space.", "Our own script averages the atoms' charges, and gives any maximum of the density on a bond between two like atoms of a non-metal or metalloid to those atoms.", "The values leave out spin–orbit coupling.", "The remaining notes are on the crystal's structure and ground state.", "The gap in r²SCAN+rVV10 is typically 20 to 30% too narrow, by our tests.", "With spin–orbit coupling a gap in r²SCAN+rVV10 is usually too narrow, so it needn't be nearer the real one than the gap without."], "values": {"mean_charges_e": {"Li": 0.87, "Ga": 0.75, "Al": 2.02, "Te": -1.13}, "mean_basin_volumes_Å3": {"Li": 4.0, "Ga": 17.8, "Al": 8.3, "Te": 50.6}}, "structure": {"cell": {"a": 6.35, "c": 11.738}, "sites": [["Li", "2a", 0, 0, 0], ["Li", "2c", 0, 0.5, 0.25], ["Ga", "2b", 0, 0, 0.5], ["Al", "2d", 0, 0.5, 0.75], ["Te", "8g", 0.2337, 0.2495, 0.6256]], "relaxed_in": "r²SCAN+rVV10", "starting_structure": "a calculated one from the Open Quantum Materials Database"}, "ground_state": {"method": "r²SCAN+rVV10", "program": "our DFT code", "energy_above_hull_meV_per_atom": 1, "magnetic_order": "none"}, "run_times": {"this_property": ["Our DFT code, r²SCAN+rVV10 single point with Bader charges (8 atoms, 200 k-points): 53 s on 4 vCPUs (Intel Xeon)."]}}